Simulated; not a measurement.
{"formula": "Cs2CdBr2F2", "space_group": "I4/mmm", "property": "effective masses", "method": {"name": "r²SCAN+rVV10 without spin–orbit coupling or phonons, as the bare bands' conductivity masses, averaged over each edge's carriers at 300 K", "program": "The DFT code and BoltzTraP2 26.3.1", "known_error": "In our tests against HSE06 with spin–orbit coupling, r²SCAN's mean masses were 8% off for the electrons of 12 semiconductors and 13% off for the holes of nine, which were mostly too light."}, "notes": ["A carrier's mass is the harmonic mean over directions.", "The distance to the next band is the least at one k-point, among the states within 0.1 eV of the edge.", "Coordinates of k are in the reciprocal axes of the conventional cell.", "The remaining notes are on the crystal's structure and ground state.", "The gap of a halide in r²SCAN+rVV10 is typically 25 to 35% too narrow, by our tests."], "values": {"electron_mass_mₑ": 0.45, "electron_masses_by_direction_mₑ": {"in the ab plane": 0.6, "along c": 0.3}, "electron_density_of_states_mass_mₑ": 0.47, "effective_density_of_conduction_states_at_300_K_per_cm3": 8.1e+18, "conduction_bottom_at": "Γ", "distance_to_the_next_conduction_band_eV": 2.68, "hole_mass_mₑ": 2.0, "hole_masses_by_direction_mₑ": {"in the ab plane": 1.5, "along c": 6.8}, "hole_density_of_states_mass_mₑ": 8.4, "effective_density_of_valence_states_at_300_K_per_cm3": 6.2e+20, "valence_top_at": "zone-boundary point k = (0.5, 0.5, 0)", "distance_to_the_next_valence_band_eV": 0.0}, "structure": {"cell": {"a": 4.827, "c": 16.473}, "sites": [["Cs", "4e", 0, 0, 0.3817], ["Cd", "2a", 0, 0, 0], ["Br", "4e", 0, 0, 0.1612], ["F", "4c", 0, 0.5, 0]], "relaxed_in": "r²SCAN+rVV10", "starting_structure": "a calculated one, made by putting other elements into a structure from the Materials Project or the Crystallography Open Database and relaxing it with the learned potential PET-OMat"}, "ground_state": {"method": "r²SCAN+rVV10", "program": "dft", "energy_above_hull_meV_per_atom": 36, "magnetic_order": "none"}, "run_times": {"this_property": ["r²SCAN+rVV10 single point with band energies (7 atoms, 75 k-points, bands at 38 k-points): 11 s on 4 vCPUs (Intel Xeon).", "r²SCAN+rVV10 single point with band energies, 5 runs (7 atoms, 75 k-points): from 9 s (bands at 210 k-points) to 11 s (bands at 320 k-points) on 16 vCPUs (Intel Xeon), summing to 50 s.", "BoltzTraP2, band interpolation and Boltzmann transport (7 atoms, 6 bands, 594 irreducible k-points): 25 s on 4 vCPUs (AMD EPYC).", "Together these used 16 vCPU-minutes."]}}